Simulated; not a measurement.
{"formula": "Na3BiNp2Se6", "space_group": "C2/m", "property": "altermagnetism and spin splitting", "method": {"name": "r²SCAN+rVV10", "program": "dft", "known_error": "Its classing of a given order agreed with a second analysis for all 137 antiferromagnets in our tests, so it is as sure as the calculated order and structure."}, "notes": ["These values belong to the calculated collinear order, which may well not be the real one, and another order would have others.", "The values leave out spin–orbit coupling.", "The remaining notes are on the crystal's structure and ground state.", "A partly filled 5f shell has several states in r²SCAN, and a calculation can end in one that is up to 0.1 eV per atom above the lowest, with another gap and another ranking of the magnetic orders.", "The moments on neptunium are the spins alone, without the orbital moment, which opposes the spin and is usually as large or larger. The real moments on neptunium, and their order, may be quite different, or they may vanish.", "r²SCAN puts the filled 5f levels of neptunium too high and the empty ones too low, so the real gap may be much wider than r²SCAN's.", "The ground state's band edges weren't searched for again with spin–orbit coupling, so its gap with that may be too wide. The ground state's two gaps alone don't show whether spin–orbit coupling has inverted the bands.", "With spin–orbit coupling a gap in r²SCAN+rVV10 is usually too narrow, unless the bands are inverted, so it needn't be nearer the real one than the gap without.", "r²SCAN+rVV10 can choose the wrong magnetic order, or give one to a crystal that really has none."], "caution": "The crystal's structure or ground state is in some doubt; see the notes after the results.", "values": {"is_altermagnet": false, "largest_spin_moment_within_a_sphere_μB": 3.74}, "structure": {"cell": {"a": 7.347, "b": 12.654, "c": 7.288, "beta": 109.37}, "sites": [["Na", "2a", 0, 0, 0], ["Na", "4g", 0, 0.3372, 0], ["Bi", "2d", 0, 0.5, 0.5], ["Np", "4h", 0, 0.1684, 0.5], ["Se", "4i", 0.246, 0, 0.7384], ["Se", "8j", 0.2473, 0.3334, 0.7409]], "relaxed_in": "r²SCAN+rVV10", "starting_structure": "a calculated one from the Alexandria database"}, "ground_state": {"method": "r²SCAN+rVV10", "program": "dft", "energy_above_hull_meV_per_atom": 2, "magnetic_order": "antiferromagnetic", "kind_of_order_is_decided_in_this_method": false}, "notes_on_the_results": {"notes": ["In the calculated order, spins are parallel out to 4.21 Å, and opposed in all of the Np–Np pairs at 4.26 Å. The real crystal's pattern can be another.", "It isn't an altermagnet, since a translation takes one spin's atoms to the other's, which makes the two spins' bands the same at every k-point. None of the orders that were searched is one.", "The remaining notes are on the crystal's structure and ground state.", "Its orders lie further apart than couplings of spins could put them, mostly by their fillings of the 5f orbitals, so the order is in doubt."]}}